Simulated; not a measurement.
{"formula": "Rb2FeNpO6", "space_group": "Fm-3m", "property": "relaxed structure and formation energy", "method": {"name": "r²SCAN+U (U = 2.5 eV on Fe and 1 eV on Np)", "program": "dft", "known_error": "On 18 oxides and halides of Np and Pu in our tests, each left out of the fit of its elements' energies, it missed measured formation enthalpies by 0.04 eV per atom on average, but, partly against estimated enthalpies, it put some halides 0.05 to 0.27 too low."}, "notes": ["A learned potential took the relaxation's first steps, and DFT finished it. No distortion of lower symmetry was looked for, except any that an order of spins or orbitals brings, so the crystal may be unstable against one.", "The values with spin–orbit coupling rest on a further run, with no atom moved and the spins started along c. All the others leave it out.", "The hull is built from a list of measured and predicted phases of these elements, in the same method. Most of those were relaxed by a learned potential and then loosely by DFT, which in a few left the potential's cell as it was.", "The energies of the metals with a U, and of O₂, F₂ and Cl₂, each have a shift that is fitted to measured formation enthalpies.", "The formation energy is relative to bcc Rb, Fe's fitted energy, Np's fitted energy and O₂'s fitted energy.", "Our list of phases has no other structure of this formula, so none was compared.", "Neptunium has no stable isotope, so this crystal is radioactive.", "Its gap is called direct or indirect in the zone of the magnetic cell, which is twice as large as the crystal's primitive cell and folds its bands.", "The formation energy isn't corrected for spin–orbit coupling.", "In our tests on oxides, the gap in r²SCAN with a U missed measured ones by 0.5 eV on average, and was about as often too wide as too narrow.", "With spin–orbit coupling a gap in r²SCAN+U is usually too narrow, so it needn't be nearer the real one than the gap without.", "r²SCAN+U can choose the wrong magnetic order, or give one to a crystal that really has none."], "structure": {"cell": {"a": 8.213}, "sites": [["Rb", "8c", 0.25, 0.25, 0.25], ["Fe", "4a", 0, 0, 0], ["Np", "4b", 0.5, 0.5, 0.5], ["O", "24e", 0.2524, 0, 0]], "relaxed_in": "r²SCAN+U (U = 2.5 eV on Fe and 1 eV on Np)", "before_relaxation": {"source": "a calculated one from the Alexandria database", "space_group": "Fm-3m", "cell": {"a": 8.303}, "sites": [["Rb", "8c", 0.25, 0.25, 0.25], ["Fe", "4a", 0, 0, 0], ["Np", "4b", 0.5, 0.5, 0.5], ["O", "24e", 0.2531, 0, 0]]}}, "values": {"formation_energy_eV_per_atom": -2.155, "energy_above_hull_meV_per_atom": 129, "band_gap_eV": 1.13, "gap_is_direct": true, "least_direct_gap_eV": 1.13, "density_g_per_cm3": 6.71, "volume_Å3_per_atom": 13.85, "magnetic_order": "antiferromagnetic", "kind_of_order_is_decided_in_this_method": true, "net_moment_μB_per_formula_unit": 0.0, "band_gap_with_spin_orbit_eV": 0.87, "dimensions_of_bonding": 3, "is_polar": false, "nearest_neighbours_Å": {"Np–O": 2.03, "Fe–O": 2.07, "Rb–O": 2.9}, "neighbours": {"Rb": "12 O at 2.90 Å [RbO₁₂ cuboctahedron]", "Fe": "6 O at 2.07 Å [FeO₆ octahedron]", "Np": "6 O at 2.03 Å [NpO₆ octahedron]", "O": "1 Np at 2.03 Å, 1 Fe at 2.07 Å and 4 Rb at 2.90 Å"}, "shortest_distances_of_other_pairs_Å": {"Rb–Fe": 3.56, "Rb–Np": 3.56}, "lowest_mixture_of_other_formulas": [{"formula": "Rb2NpO4", "space_group": "I4/mmm", "share_of_atoms": 0.7, "formation_energy_eV_per_atom": -2.655, "structure_is_from": "the Materials Project"}, {"formula": "Fe2O3", "space_group": "R-3c", "share_of_atoms": 0.25, "formation_energy_eV_per_atom": -1.703, "structure_is_from": "the Materials Project"}, {"formula": "O2", "share_of_atoms": 0.05}], "energy_above_that_mixture_meV_per_atom": 129}, "notes_on_the_results": {"notes": ["Through its 6 O, Fe shares corners with 6 Np. Through its 6 O, Np shares corners with 6 Fe. That count leaves out Rb.", "Occupations of the d and f shells' natural orbitals, out of 1 for each spin, with U = 2.5 eV on Fe and 1 eV on Np: Fe, majority 1.00 × 3, 0.98 × 2 and minority 0.25 × 2, 0.10 × 2, 0.09; Np, majority 0.41 × 2, 0.32, 0.24 × 2, 0.23, 0.00 and minority 0.41, 0.32 × 2, 0.24, 0.23 × 2, 0.00."]}, "run_times": {"relaxation_and_ground_state": ["The learned potential PET-OMat, first guess at the structure, which DFT may not use (10 atoms): 9 s on 4 vCPUs (AMD EPYC).", "r²SCAN+U single point, 9 runs: from 5 s (10 atoms, 4×4×4 k-mesh, light settings) to 30 s (10 atoms, 432 k-points, spin-polarised) on 4 vCPUs (Intel Xeon), summing to 2.6 min.", "r²SCAN+U single point (20 atoms, 216 k-points, spin-polarised): 42 s on 16 vCPUs (Intel Xeon).", "r²SCAN+U relaxation (10 atoms, 4×4×4 k-mesh, spin-polarised, 5 steps): 35 s on 4 vCPUs (Intel Xeon).", "r²SCAN+U single point with band energies, 2 runs (20 atoms, 216 k-points, spin-polarised): 28 s (bands at 65 k-points) and 32 s (bands at 53 k-points) on 16 vCPUs.", "r²SCAN+U single point with band energies (20 atoms, 36 k-points, bands at 11 k-points, spin-polarised): 48 s on 4 vCPUs (Intel Xeon).", "r²SCAN+U+SOC single point with band energies, 2 runs (20 atoms, 36 k-points): 75 s (bands at 11 k-points) and 4.2 min (with a search for the band edges over many further k-points) on 16 vCPUs.", "Together these used 2.2 vCPU-hours."]}}